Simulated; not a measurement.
{"property": "capture of carriers at a defect's level", "host": "zinc-blende GaP", "formula": "GaP", "space_group": "F-43m", "defect": "Ti on a site of Ga", "symbol": "Ti_Ga", "level": "(+1/0)", "series": ["Capture at the levels of Ti_Ga in zinc-blende GaP", "Capture at the (+1/0) level of Ti_Ga in zinc-blende GaP, alone and with a neighbouring defect", "Capture at the (+1/0) level of defects on a site of Ga in zinc-blende GaP", "Capture at the (+1/0) level of Ti on a cation's site, in several hosts"], "method": "Every value is calculated by DFT, and not measured, in our plane-wave PAW DFT code. Each is under its method's name: the screened hybrid HSE06; DD-r²SCAN, which is r²SCAN with a share of 1/ε∞ = 0.107 of unscreened exact exchange; the middle-range hybrid HISS; or plain r²SCAN, whose gap is too narrow. The cell has 216 sites, on r²SCAN's lattice, with one mean-value k-point and smooth cutoffs centred on 330 eV (HSE06 and HISS) and 360 eV (DD-r²SCAN and r²SCAN). Each charge's start came from a search of many sites, shapes and spins in r²SCAN and HSE06. HSE06 relaxed those starts. To find two states that a downhill path joins, one charge's structure is then given the other charge and relaxed. Each method relaxed both states at those spins, and followed each along the line through the minima, with closed shells kept unpolarised. Lower electronic states were searched for at both minima's structures, and not at the other points. The points take a looser SCF tolerance than the default, which moved a test's energy by under 0.2 meV. Where the carrier leaves its orbital on the defect, the difference of the two curves is extended as a straight line. Levels have Kumagai and Oba's correction (Phys. Rev. B 89, 195205), and count from that method's own band edges. The ions beyond the cell are added, as a second vibration that a point charge displaces, to the relaxation energies, Huang–Rhys factors, light, barriers and cross-sections. Cross-sections follow Alkauskas, Yan and Van de Walle (Phys. Rev. B 90, 075202), on each method's anharmonic curves. All take HSE06's electron–phonon coupling with the bands within 26 meV of the edge, uncorrected for the cell's charge, and a point charge's Sommerfeld factor at HSE06's harmonic mean mass. That analysis is by our own code. There is no spin–orbit coupling, dispersion term, vibrational entropy or narrowing of the gap by vibrations.", "lab_check": {"result": "This kind missed most of the marks that were set before it was compared with measurements. Only its levels passed. The figures are HSE06's, mostly for Si, Ge and GaN, and no gate oxide or silicon nitride was checked.", "levels": "Passed in HSE06 and DD-r²SCAN, and missed in the other two. 55 of 57 were found, and missed by 0.13 eV on average (10% of the gap), and by up to 0.67. DD-r²SCAN's missed by 0.13, HISS's by 0.18 and r²SCAN's by 0.28. Differences within a host missed by 0.14 eV, which is 90% of their mean size, though those over 0.2 eV had the right sign in 93% of pairs. The only three in oxides (Ga₂O₃ and ZnO) were all about 0.4 eV too shallow (34 to 71% of their depth). HSE06's gaps of GaN and AlN are 8% too narrow, and the other hybrids' 5 to 16% too wide. Oxides' gaps may be further off.", "relaxation_energies": "Missed. 20 were too large by 0.17 eV on average (53% of the measured mean), as an offset and not a factor, and the other hybrids' were larger still. In GaN about 0.07 eV of that comes from how the measured ones are defined. Changes within a host were good to 28%, and those over 0.1 eV had the right sign in 96% of pairs. Ten phonon energies were 37% too low, largely as they leave out the ions beyond the cell.", "light": "Missed. All 16 energies were too low, by 0.45 eV on average (17%; DD-r²SCAN's missed by 12% and HISS's by 11%) and by up to 1.3 in ZnO, though changes over 0.2 eV within a host all had the right sign. Ten widths in GaN were within 11% on average, but their order was unreliable.", "cross_sections": "Missed badly. 30 of 44 got a value. The 16 that release under three times their relaxation energy were off by a median factor of 10, and by up to 10⁵. The other 14 were off by a median factor of about 6,000, and by up to 10¹⁰ or more, nearly all too low, as were all 7 at attractive centres.", "barriers": "Missed. The cross-sections' own had a value for only 11, which missed by 0.02 eV on average, or as much as their size. Of the 16 classical barriers on the curves, 8 were under 0.1 eV, and the rest were 0.12 to 2.3 eV. So a high barrier or a small cross-section here doesn't show that the real capture is slow."}, "known_error": "A random sample, of 69 levels of 25 defects, was repeated in HSE06 in a cell about twice as large, at one k-point. In gaps over 2 eV the levels moved by 0.3% of the gap on average, the relaxation energies by 1.5% of their mean and the barriers by 5% of theirs. In narrower gaps those were 1.3%, 7% and 27%, the last mostly in a few cases. Cross-sections typically moved under twofold, but at worst by over 10⁵ (in Ge). By the later, fuller set of those repeats, about one in nine distances between the minima, and one in seven Huang–Rhys factors, moved by 10% or more. Searching 26 crossings in all coordinates changed their barriers by about 20% of their mean, and lowered 5 by over 0.1 eV. In a small cell, VASP's HSE06 repeated 172 sums of the two relaxation energies to 0.3% of their mean in the wider gaps, and to 0.5% in the narrower. In one more it ended in another electronic state, and was 55% higher. A barrier that rests on an extended curve is rough. Searching 47 defects again, with three times the random moves, found a state that was over 0.1 eV lower at 5 of their 154 stable charges (3%), all in oxides.", "definitions": "Q is the mass-weighted distance along the straight line from the higher charge's minimum (x = 0) to the lower's (x = 1). A charge's relaxation energy is its energy at the other's structure above its own minimum. Its phonon energy is from the cell's curvature along Q about that minimum, and its Huang–Rhys factor counts the phonons in its relaxation. A barrier on the curves is the least classical energy at which the two states meet, with the carrier at its band's edge. Tunnelling or a crossing off the line can make a real activation energy far lower, and a repulsive centre's field adds to it. Marcus's is (released − λ)²/4λ, for the mean relaxation energy λ, where the two are within twofold. A capture is inverted if it releases more than the final charge's relaxation energy. Light's energies are vertical ones, between the level and that band's edge. They're given where they lie in the gap and both charges keep the carrier on the defect, and don't show that it glows. A width is at half height, for a Gaussian. It takes one vibration along the line for all those in the cell, and so is narrower than they would give wherever soft and stiff ones both take part. A cross-section is for direct capture by many phonons alone, into one final structure, and is the coefficient over √(3kT/m), with the density-of-states mass. It leaves out capture through excited or hydrogen-like states, other vibrations, Auger capture and light, so a real one can be far larger. The carrier is taken to be in its band, though many oxides trap holes by themselves. A host's atom between the sites, with an empty site beside it, has sometimes just swung aside by about 1 Å, with its bonds whole. A small v is a vacancy.", "notes_with_values_in_HSE06_unless_they_name_another_method": ["Some of these results are doubtful; see the notes after them."], "band_gap_eV": {"HSE06": 2.26, "DD-r²SCAN": 2.35, "HISS": 2.54, "r²SCAN": 1.85}, "level_above_valence_band_eV": {"HSE06": 0.57, "DD-r²SCAN": 0.67, "HISS": 0.41, "r²SCAN": 0.57}, "distance_between_the_minima_u½Å": {"HSE06": 1.18, "DD-r²SCAN": 1.14, "HISS": 1.23, "r²SCAN": 1.07}, "longest_move_of_an_atom_Å": {"HSE06": 0.05, "DD-r²SCAN": 0.05, "HISS": 0.06, "r²SCAN": 0.04}, "part_of_each_relaxation_energy_from_ions_beyond_the_cell_eV": 0.02, "states": [{"charge": 1, "net_spin_μB": 0, "structure_in_HSE06": "One Ti lies on a 4-fold site of Ga, with 4 P at 2.38 Å.", "relaxation_energy_eV": {"HSE06": 0.16, "DD-r²SCAN": 0.14, "HISS": 0.19, "r²SCAN": 0.12}, "phonon_energy_meV": {"HSE06": 28, "DD-r²SCAN": 28, "HISS": 30, "r²SCAN": 26}, "Huang_Rhys_factor": {"HSE06": 5.2, "DD-r²SCAN": 4.8, "HISS": 6.0, "r²SCAN": 4.1}}, {"charge": 0, "net_spin_μB": 1, "structure_in_HSE06": "One Ti lies on a 4-fold site of Ga, with 4 P at 2.43 Å.", "relaxation_energy_eV": {"HSE06": 0.16, "DD-r²SCAN": 0.14, "HISS": 0.19, "r²SCAN": 0.12}, "phonon_energy_meV": {"HSE06": 29, "DD-r²SCAN": 28, "HISS": 31, "r²SCAN": 26}, "Huang_Rhys_factor": {"HSE06": 5.2, "DD-r²SCAN": 4.8, "HISS": 6.1, "r²SCAN": 4.0}}], "electron_capture": {"reaction": "Ti_Ga(+1) + e⁻ → Ti_Ga(0)", "centre": "attractive", "energy_released_eV": {"HSE06": 1.69, "DD-r²SCAN": 1.68, "HISS": 2.14, "r²SCAN": 1.28}, "barrier_rests_on_an_extended_curve_in": "HSE06, HISS and r²SCAN", "barrier_on_the_curves_eV": {"HSE06": "over 2.5", "DD-r²SCAN": "over 2.5", "HISS": "over 2.5", "r²SCAN": "over 2.5"}, "Marcus's_barrier_eV": {"HSE06": "over 2.5", "DD-r²SCAN": "over 2.5", "HISS": "over 2.5", "r²SCAN": "over 2.5"}, "emitted_light_eV": {"HSE06": 1.53, "DD-r²SCAN": 1.54, "HISS": 1.94, "r²SCAN": 1.16}, "its_width_at_0_K_eV": {"HSE06": 0.17, "DD-r²SCAN": 0.16, "HISS": 0.19, "r²SCAN": 0.14}, "absorbed_light_that_frees_the_carrier_eV": {"HSE06": 1.84, "DD-r²SCAN": 1.82, "HISS": 2.33, "r²SCAN": 1.4}, "doubts_on_the_cross_section": "In HSE06 the capture releases over three times its relaxation energy, where one vibration gives far too little, and other routes usually take over. An attractive centre often captures much faster through its hydrogen-like states.", "direct_multiphonon_cross_section_at_300_K_cm²": {"HSE06": "under 1e-24", "DD-r²SCAN": "under 1e-24", "HISS": "under 1e-24", "r²SCAN": "under 1e-24"}, "in_HSE06": {"coupling_eV_per_u½Å": 0.0067, "coupling_taken_at": "Ti_Ga(0)", "Sommerfeld_factor_at_300_K": 7.9}}, "hole_capture": {"reaction": "Ti_Ga(0) + h⁺ → Ti_Ga(+1)", "centre": "neutral", "energy_released_eV": {"HSE06": 0.57, "DD-r²SCAN": 0.67, "HISS": 0.41, "r²SCAN": 0.57}, "barrier_on_the_curves_eV": {"HISS": 0.06}, "Marcus's_barrier_eV": {"HSE06": 0.27, "DD-r²SCAN": 0.48, "HISS": 0.06, "r²SCAN": 0.43}, "emitted_light_eV": {"HSE06": 0.41, "DD-r²SCAN": 0.53, "HISS": 0.22, "r²SCAN": 0.45}, "its_width_at_0_K_eV": {"HSE06": 0.16, "DD-r²SCAN": 0.16, "r²SCAN": 0.14}, "absorbed_light_that_frees_the_carrier_eV": {"HSE06": 0.73, "DD-r²SCAN": 0.82, "HISS": 0.6, "r²SCAN": 0.69}, "doubts_on_the_cross_section": "In HSE06 the capture releases over three times its relaxation energy, where one vibration gives far too little, and other routes usually take over. The coupling is that of one of several orbitals of nearly the same energy, so the carrier's own may differ. With the coupling at Ti_Ga(0) instead, HSE06 gives 1.5e-18 cm².", "direct_multiphonon_cross_section_at_300_K_cm²": {"HSE06": 1.3e-21, "DD-r²SCAN": 1.6e-23, "HISS": 1.8e-19, "r²SCAN": 6.8e-23}, "its_range_among_the_hybrids_in_decades": 4.1, "in_HSE06": {"coupling_eV_per_u½Å": 0.0002, "coupling_taken_at": "Ti_Ga(+1)", "Sommerfeld_factor_at_300_K": 1.0, "coefficient_at_300_K_cm³_per_s": 1.8e-14, "cross_section_cm²": {"150 K": 2.5e-22, "450 K": 4.6e-21}, "its_activation_energy_near_300_K_eV": 0.08}}, "agreement_between_methods": {"the_level_lies": {"in the gap's lower half": "HSE06, DD-r²SCAN, HISS and r²SCAN"}, "the_lower_barrier_on_the_curves_is": {"the hole's": "HSE06, DD-r²SCAN, HISS and r²SCAN"}, "the_electron's_capture_is": {"inverted": "HSE06, DD-r²SCAN, HISS and r²SCAN"}, "the_hole's_capture_is": {"inverted": "HSE06, DD-r²SCAN, HISS and r²SCAN"}, "range_of_λ_among_the_hybrids_as_percent_of_its_mean": 29}, "atoms_in_HSE06": {"orbital_that_takes_the_carrier": "By Löwdin's projections at x = 0.5 and one k-point, which can make like atoms differ, it has 84% on Ti1 (mostly d), and 1% on the half of the atoms that is furthest from the defect.", "bonds_and_near_distances_that_change_most_Å_from_+1_to_0": ["P4–Ti1 2.384 → 2.430", "P1–Ti1 2.383 → 2.427", "P2–Ti1 2.383 → 2.427", "P3–Ti1 2.383 → 2.427", "Ga2–P4 2.396 → 2.355", "Ga1–P4 2.395 → 2.355"], "columns": "atom | place at x = 0, in Å from the defect's middle | move to x = 1, in Å | moments at x = 0 and 1, in μB | Bader charges likewise", "nearest_atoms": ["Ti1 | 0.00 0.00 0.00 | 0.00 0.00 0.00 | 0.00 0.88 | 1.67 1.57", "P1 | -1.39 -1.37 1.37 | -0.01 -0.04 0.02 | 0.00 0.01 | -1.10 -1.12", "P2 | 1.37 -1.37 -1.39 | 0.02 -0.04 -0.01 | 0.00 0.01 | -1.10 -1.12", "P3 | 1.37 1.39 1.37 | 0.02 0.04 0.02 | 0.00 0.01 | -1.10 -1.12", "P4 | -1.38 1.38 -1.38 | -0.02 0.04 -0.02 | 0.00 0.01 | -1.10 -1.12", "Ga1 | -2.75 2.75 0.02 | 0.00 0.00 -0.03 | 0.00 0.01 | 0.97 0.96", "Ga2 | 0.02 2.75 -2.75 | -0.03 0.00 0.00 | 0.00 0.01 | 0.97 0.96"]}, "curves_in_HSE06": {"columns": "x | Q in u½Å | the cell's energy in eV above its own minimum, of Ti_Ga(+1) | of Ti_Ga(0). Brackets mark a point that the curve leaves out, as one charge's electrons are changing their state there or before it, and a dash one that wasn't obtained.", "points": ["-4.40 | -5.18 | 2.604 | (3.730)", "-3.24 | -3.81 | 1.402 | 2.336", "-2.12 | -2.50 | 0.601 | 1.280", "-1.03 | -1.21 | 0.140 | 0.545", "0.00 | 0.00 | 0.000 | 0.134", "0.25 | 0.29 | 0.008 | 0.075", "0.50 | 0.59 | 0.033 | 0.034", "0.75 | 0.88 | 0.075 | 0.008", "1.00 | 1.18 | 0.133 | 0.000", "2.02 | 2.38 | 0.542 | 0.142", "3.09 | 3.63 | 1.274 | 0.605", "4.16 | 4.90 | 2.326 | 1.406", "5.28 | 6.21 | 3.761 | 2.608"]}, "host_crystal": {"primitive_cell_Å": ["2.7260 -2.7260 0.0000", "-2.7260 0.0000 -2.7260", "2.7260 2.7260 0.0000"], "supercell_matrix": [[-3, -6, -3], [-3, 0, 3], [-3, 0, -3]], "nearest_image_Å": 16.4, "means_over_directions_in_r²SCAN": {"optical_permittivity": 9.38, "static_permittivity": 11.4, "mean_longitudinal_optical_phonon_meV": 49}, "masses_of_one_band_and_valley_in_HSE06": {"electron": {"density_of_states": 0.38, "harmonic_mean": 0.3}, "hole": {"density_of_states": 0.66, "harmonic_mean": 0.23}}}, "notes_on_the_results": {"notes_with_values_in_HSE06_unless_they_name_another_method": ["In this host bonds that should be equal can come out slightly unequal. "]}, "run_times": ["HSE06 relaxation and search for lower electronic states in our DFT code, 3 runs (216 atoms): 29 to 82 s each on one H100.", "HSE06 in our DFT code: both charges' relaxations, the points of both curves, and the searches for lower electronic states (216 atoms): 385 s on one H100.", "HSE06 relaxation of the perfect supercell, and band edges in the primitive cell, in our DFT code (216 atoms): 15 s on one H200.", "HSE06 electron–phonon couplings with the band edges in our DFT code (216 atoms): 353 s on one H100.", "DD-r²SCAN in our DFT code: both charges' relaxations, the points of both curves, and the searches for lower electronic states (216 atoms): 399 s on one H100.", "DD-r²SCAN relaxation of the perfect supercell, and band edges in the primitive cell, in our DFT code (216 atoms): 23 s on one H200.", "HISS in our DFT code: both charges' relaxations, the points of both curves, and the searches for lower electronic states (216 atoms): 468 s on one H100.", "HISS relaxation of the perfect supercell, and band edges in the primitive cell, in our DFT code (216 atoms): 50 s on one H200.", "r²SCAN in our DFT code: both charges' relaxations, the points of both curves, and the searches for lower electronic states (216 atoms): 2,477 s on 32 vCPUs (AMD EPYC 9755).", "r²SCAN relaxation of the perfect supercell, and band edges in the primitive cell, in our DFT code (216 atoms): 112 s on 32 vCPUs (Intel Xeon)."]}